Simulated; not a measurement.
{"formula": "La3BeTiS7", "space_group": "P6_3", "property": "vacancy", "of": {"defect": "La vacancy", "charge": 0}, "method": {"name": "r²SCAN supercell, relaxed in a fixed cell", "program": "dft", "known_error": "In 25 pure metals the vacancy's energy was 0.3 eV from the measured one on average and up to 1.1 eV off, and five vacancies other than O's in compounds with a gap were 0.2 to 1.1 eV too low; no alloy or metallic compound was checked, and of magnetic compounds only two oxides, whose O vacancies were 0.3 and 0.9 eV too high."}, "notes": ["Only the neutral defect was calculated, though in a crystal with a gap a charged one may cost less.", "The remaining notes are on the crystal's structure and ground state.", "r²SCAN can choose the wrong magnetic order, or give one to a crystal that really has none."], "caution": "Some of these results are doubtful; see the notes after them.", "structure": {"cell": {"a": 10.312, "c": 5.852}, "sites": [["La", "6c", 0.1368, 0.3916, 0], ["Be", "2b", "1/3", "2/3", 0.4119], ["Ti", "2a", 0, 0, 0.2741], ["S", "2b", "1/3", "2/3", 0.7673], ["S", "6c", 0.0771, 0.2232, 0.527], ["S", "6c", 0.115, 0.597, 0.2834]], "relaxed_in": "r²SCAN", "starting_structure": "a calculated one from the Materials Project"}, "values": {"formation_energy_with_its_atom_put_in_its_element_eV": null, "element_as": null, "change_of_net_moment_muB": null}, "ground_state": {"method": "r²SCAN", "program": "dft", "energy_above_hull_meV_per_atom": 33, "magnetic_order": "antiferromagnetic", "kind_of_order_is_decided_in_this_method": false}, "notes_on_the_results": {"notes": ["Those differ slightly, which adds to the error of any difference between the runs, and can by itself fail a check.", "Its energy isn't settled. It changes the moments of atoms over 5.2 Å away by up to 0.6 μB, so the supercell has left the crystal's magnetic state. In a supercell of 96 atoms that repeats every 11.7 Å, the calculation gave 6.36 eV for the vacancy on La, against double hcp La (space group P6_3/mmc). That is after 0.16 eV was taken off, by an estimate, for electrons or holes that crowd the bands. The vacancy is set against the supercell relaxed without it, which lies 0.02 eV above the undistorted crystal. The cell's net moment changed by 0.09 μB. A lone vacancy's energy in this crystal may be very different, so nothing here counts as a value. A learned potential (PET-OMat) gave DFT its first guess. 24 further starting structures for DFT had a new bond between two of the vacancy's anions, or one anion moved into the empty site. Those gave no clearly lower form.", "The remaining notes are on the crystal's structure and ground state.", "The magnetic order is undecided, since the states that were compared may fill their orbitals differently.", "In its magnetic order, a distortion shifts atoms by up to 0.01 Å, which is averaged out in the structure that is given.", "Calculated moments can open a gap as narrow as this crystal's in one that is really a metal, as r²SCAN's do in TaSe₂, though a real gap may also be wider."]}, "run_times": {"this_property": ["The learned potential PET-OMat, relaxations of a supercell with a vacancy (95 atoms, 3 defect positions): 95 s on 16 vCPUs (AMD EPYC).", "r²SCAN relaxation in a fixed cell, 50 runs (9 k-points, spin-polarised): from 5.3 min (95 atoms, 8 steps) to 35 min (95 atoms, 33 steps) on 16 vCPUs, summing to 12 h.", "r²SCAN single point, 70 runs (spin-polarised): from 42 s (48 atoms, 18 k-points) to 10 min (96 atoms, 24 k-points) on 16 vCPUs (AMD EPYC), summing to 3.6 h.", "r²SCAN relaxation in a fixed cell, 3 runs (95 atoms, 9 k-points, spin-polarised): from 2.8 h (17 steps) to 4.5 h (26 steps) on 16 vCPUs (AMD EPYC), summing to 11 h.", "Together these used 429 vCPU-hours.", "Its runs, timed or not, include those on the perfect crystal, but not any shared ones behind its element's energy."]}}